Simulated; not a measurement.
{"formula": "CaCr2O4", "space_group": "Cmcm", "property": "Bader charges", "method": {"name": "r²SCAN+U (U = 1 eV on Cr), with Bader's analysis of the density", "program": "our DFT code", "known_error": "In our tests on over 100 crystals, our DFT code's and VASP's mean charges of an element differed by 0.01 e in the median, and by about 0.3 e at most, in perchlorates, where our DFT code's match a calculation with all the electrons."}, "notes": ["Sites are numbered by element in the order of the structure's list, and are given only where an element's atoms differ by 0.05 e or more.", "A Bader charge is not an oxidation state: in a salt it's usually smaller, and in an alloy it also counts how the atoms share the space.", "Our own script averages the atoms' charges, and gives any maximum of the density on a bond between two like atoms of a non-metal or metalloid to those atoms.", "The remaining notes are on the crystal's structure and ground state.", "In our tests on oxides, the gap in r²SCAN with a U missed measured ones by 0.5 eV on average, and was about as often too wide as too narrow.", "r²SCAN+U can choose the wrong magnetic order, or give one to a crystal that really has none."], "values": {"mean_charges_e": {"Ca": 1.56, "Cr": 1.84, "O": -1.31}, "charges_of_unlike_sites_e": {"O1": -1.36, "O2": -1.32, "O3": -1.28}, "mean_basin_volumes_Å3": {"Ca": 10.5, "Cr": 7.8, "O": 11.5}}, "structure": {"cell": {"a": 3, "b": 9.673, "c": 9.951}, "sites": [["Ca", "4c", 0, 0.1125, 0.25], ["Cr", "8f", 0, 0.3662, 0.0684], ["O", "4a", 0, 0, 0], ["O", "4c", 0, 0.4402, 0.25], ["O", "8f", 0, 0.264, 0.6061]], "relaxed_in": "r²SCAN+U (U = 1 eV on Cr)", "starting_structure": "a calculated one from the Alexandria database"}, "ground_state": {"method": "r²SCAN+U", "program": "our DFT code", "energy_above_hull_meV_per_atom": 53, "magnetic_order": "antiferromagnetic"}, "notes_on_the_results": {"notes": ["The remaining notes are on the crystal's structure and ground state.", "The crystal lies 53 meV per atom above another structure of this formula, a measured one (COD 2002210) in space group Pnma."]}, "run_times": {"this_property": ["Our DFT code, r²SCAN+U single point with Bader charges (28 atoms, 144 k-points, spin-polarised): 29 s on 16 vCPUs (AMD EPYC)."]}}